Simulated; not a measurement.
{"formula": "NiRhCu3", "space_group": "Cc", "property": "relaxed structure and formation energy", "method": {"name": "r²SCAN", "program": "dft", "known_error": "On magnetic metals in our tests, it missed measured formation enthalpies by 0.08 eV per atom and volumes by 2% on average. Its competing phases and elements may have used any of our builds. Put on one zero, their energies agreed within 0.13 meV per atom in nine of ten, but about one magnetic run in fifty ended in another state."}, "notes": ["A learned potential took the relaxation's first steps, and DFT finished it. No distortion of lower symmetry was looked for, except any that an order of spins or orbitals brings, so the crystal may be unstable against one.", "The hull is built from a list of measured and predicted phases of these elements, in the same method. Most of those were relaxed by a learned potential and then loosely by DFT, which in a few left the potential's cell as it was.", "In our tests the cohesive energies of 22 transition metals missed by 0.4 eV per atom on average, and a compound carries its elements' errors in proportion.", "The states at the Fermi level are averaged over about 0.1 eV.", "A label such as Cu1 counts that element's sites, in the structure's order.", "The formation energy is relative to ferromagnetic fcc Ni, fcc Rh and fcc Cu.", "Our list of phases has no other structure of this formula, so none was compared."], "caution": "Some of these results are doubtful; see the notes after them.", "structure": {"cell": {"a": 11.437, "b": 4.431, "c": 4.865, "beta": 106.63}, "sites": [["Ni", "4a", 0, 0.084, 0], ["Rh", "4a", 0.0971, 0.4073, 0.6992], ["Cu", "4a", 0.2027, 0.0858, 0.396], ["Cu", "4a", 0.304, 0.4169, 0.101], ["Cu", "4a", 0.3964, 0.0872, 0.7954]], "relaxed_in": "r²SCAN", "before_relaxation": {"source": "a calculated one from the Alexandria database", "space_group": "Cc", "cell": {"a": 11.585, "b": 4.49, "c": 4.917, "beta": 106.55}, "sites": [["Ni", "4a", 0, 0.0844, 0], ["Rh", "4a", 0.0977, 0.4072, 0.7021], ["Cu", "4a", 0.2026, 0.0859, 0.3982], ["Cu", "4a", 0.3043, 0.4168, 0.1032], ["Cu", "4a", 0.3968, 0.0875, 0.797]]}}, "values": {"formation_energy_eV_per_atom": 0.047, "energy_above_hull_meV_per_atom": 47, "cohesive_energy_eV_per_atom": 4.31, "band_gap_eV": 0.0, "states_at_fermi_level_per_eV_per_atom": 0.72, "unenhanced_sommerfeld_coefficient_mJ_per_K2_per_mol_of_atoms": 1.7, "density_g_per_cm3": 9.9, "volume_Å3_per_atom": 11.81, "magnetic_order": "ferromagnetic", "kind_of_order_is_decided_in_this_method": false, "net_moment_μB_per_formula_unit": 0.76, "dimensions_of_bonding": 3, "is_polar": true, "nearest_neighbours_Å": {"Cu–Cu": 2.49, "Ni–Rh": 2.51}, "neighbours": {"Ni": "3 Rh (1 at 2.51, 1 at 2.52 and 1 at 2.58 Å), 7 Cu at 2.51 to 2.62 Å and 2 Ni at 2.54 Å [anticuboctahedron]", "Rh": "3 Ni (1 at 2.51, 1 at 2.52 and 1 at 2.58 Å), 7 Cu at 2.55 to 2.66 Å and 2 Rh at 2.57 Å [anticuboctahedron]", "Cu1": "7 Cu at 2.49 to 2.58 Å, 3 Rh (1 at 2.55, 1 at 2.59 and 1 at 2.60 Å) and 2 Ni at 2.56 and 2.62 Å [anticuboctahedron]", "Cu2": "8 Cu at 2.50 to 2.58 Å, 2 Ni at 2.51 and 2.54 Å and 2 Rh at 2.60 and 2.66 Å [anticuboctahedron]", "Cu3": "7 Cu at 2.49 to 2.55 Å, 2 Rh at 2.56 and 2.60 Å and 3 Ni (2 at 2.56 and 1 at 2.59 Å) [anticuboctahedron]"}, "lowest_mixture_of_other_formulas": [{"formula": "Cu", "share_of_atoms": 0.6}, {"formula": "Ni4Rh", "space_group": "I4/m", "share_of_atoms": 0.25, "formation_energy_eV_per_atom": -0.002, "structure_is_from": "Alexandria"}, {"formula": "Rh", "share_of_atoms": 0.15}], "energy_above_that_mixture_meV_per_atom": 47}, "notes_on_the_results": {"notes": ["The magnetic order is undecided, since the lowest states are too close to rank with confidence. DFT often gives a metal weak moments that the real one lacks, so this one's may not be real."]}, "run_times": {"relaxation_and_ground_state": ["The learned potential PET-OMat, first guess at the structure, which DFT may not use (10 atoms): 8 s on 4 vCPUs (AMD EPYC).", "r²SCAN single point, 2 runs (10 atoms): 24 s (75 k-points, spin-polarised) and 32 s (288 k-points, light settings) on 4 vCPUs (AMD EPYC).", "r²SCAN single point, 10 runs (spin-polarised): from 14 s (10 atoms, 288 k-points, light settings) to 82 s (20 atoms, 144 k-points, light settings) on 16 vCPUs, summing to 7.1 min.", "r²SCAN relaxation, 2 runs (spin-polarised): 44 s (10 atoms, 360 k-points, 5 steps) and 1.8 min (20 atoms, 400 k-points, 4 steps) on 16 vCPUs (AMD EPYC).", "r²SCAN single point, 7 runs (spin-polarised, light settings): from 3.6 min (10 atoms, 288 k-points) to 15 min (20 atoms, 144 k-points) on 16 vCPUs (AMD EPYC), summing to 53 min.", "r²SCAN single point with band energies, 2 runs (10 atoms, 800 k-points, bands at 270 k-points, spin-polarised): 65 to 76 s each on 16 vCPUs (AMD EPYC).", "Together these used 17 vCPU-hours."]}}